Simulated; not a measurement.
{"formula": "ZnIn2Te2Se2", "space_group": "C2", "property": "infrared spectrum", "method": {"name": "r²SCAN+rVV10, from the harmonic vibrations at Γ and the Born charges, with the response to a field in r²SCAN", "program": "dft", "known_error": "In our tests of r²SCAN on 200 measured infrared and Raman lines of 41 crystals, half of the frequencies were within 1.6% and nine in ten within 7%, soft ones worst, but no intensity was compared with a measurement."}, "notes": ["By symmetry, the optical modes are 8A + 10B, seen in both Raman and infrared spectra.", "Only a few kinds of bond are examined in naming a mode's motion, so it may also stretch others.", "The lines are at their harmonic, transverse frequencies. Stability away from Γ wasn't calculated. Intensities are areas, averaged over directions and for a mole of the formula as it's written. A relative one has the largest as 100. Brackets give the direction of the field that is absorbed. Only the main shares of the kinetic energy are given.", "The values leave out spin–orbit coupling.", "The remaining notes are on the crystal's structure and ground state.", "Without spin–orbit coupling, a narrow gap in r²SCAN+rVV10 of a compound of Sb, Te, Hg or Tl can be too wide as well as too narrow.", "With spin–orbit coupling a gap in r²SCAN+rVV10 is usually too narrow, so it needn't be nearer the real one than the gap without."], "values": {"infrared_active_lines": 18, "strongest_line_cm-1": 193, "its_intensity_km_per_mol": 248, "total_intensity_km_per_mol": 1124, "highest_polar_longitudinal_frequency_cm-1": 217, "lines": [{"frequency_cm-1": 55, "symmetry": "B (⊥ b)", "relative_intensity": 0, "raman_active": true, "kinetic_energy": "In 36%, Te 35%, Se 18%"}, {"frequency_cm-1": 61, "symmetry": "B (⊥ b)", "relative_intensity": 2, "raman_active": true, "kinetic_energy": "In 46%, Se 29%, Te 19%"}, {"frequency_cm-1": 67, "symmetry": "A (∥ b)", "relative_intensity": 2, "raman_active": true, "kinetic_energy": "In 32%, Te 32%, Zn 25%"}, {"frequency_cm-1": 68, "symmetry": "B (⊥ b)", "relative_intensity": 0, "raman_active": true, "kinetic_energy": "Te 60%, In 25%"}, {"frequency_cm-1": 81, "symmetry": "B (⊥ b)", "relative_intensity": 3, "raman_active": true, "kinetic_energy": "Se 51%, Zn 25%, In 24%"}, {"frequency_cm-1": 88, "symmetry": "A (∥ b)", "relative_intensity": 13, "raman_active": true, "kinetic_energy": "Te 46%, In 44%"}, {"frequency_cm-1": 118, "symmetry": "A (∥ b)", "relative_intensity": 2, "raman_active": true, "kinetic_energy": "Se 62%, Te 32%"}, {"frequency_cm-1": 148, "symmetry": "A (∥ b)", "relative_intensity": 0, "raman_active": true, "kinetic_energy": "Te 60%, Se 30%"}, {"frequency_cm-1": 156, "symmetry": "A (∥ b)", "relative_intensity": 10, "raman_active": true, "kinetic_energy": "Te 72%, Se 17%"}, {"frequency_cm-1": 161, "symmetry": "B (⊥ b)", "relative_intensity": 54, "raman_active": true, "kinetic_energy": "Zn 67%, Te 28%"}, {"frequency_cm-1": 169, "symmetry": "B (⊥ b)", "relative_intensity": 43, "raman_active": true, "kinetic_energy": "In 55%, Te 39%"}, {"frequency_cm-1": 179, "symmetry": "B (⊥ b)", "relative_intensity": 78, "raman_active": true, "kinetic_energy": "Zn 40%, In 24%, Se 24%", "motion": "stretches Zn–Se"}, {"frequency_cm-1": 182, "symmetry": "B (⊥ b)", "relative_intensity": 16, "raman_active": true, "kinetic_energy": "In 48%, Te 29%"}, {"frequency_cm-1": 182, "symmetry": "A (∥ b)", "relative_intensity": 23, "raman_active": true, "kinetic_energy": "Se 53%, In 33%", "motion": "stretches In–Se"}, {"frequency_cm-1": 190, "symmetry": "B (⊥ b)", "relative_intensity": 70, "raman_active": true, "kinetic_energy": "Se 56%, In 36%", "motion": "stretches In–Se"}, {"frequency_cm-1": 193, "symmetry": "A (∥ b)", "relative_intensity": 100, "raman_active": true, "kinetic_energy": "Se 35%, Zn 35%, In 27%"}, {"frequency_cm-1": 198, "symmetry": "A (∥ b)", "relative_intensity": 0, "raman_active": true, "kinetic_energy": "Se 59%, Zn 19%"}, {"frequency_cm-1": 201, "symmetry": "B (⊥ b)", "relative_intensity": 38, "raman_active": true, "kinetic_energy": "Se 60%, In 39%", "motion": "stretches In–Se"}]}, "structure": {"cell": {"a": 8.342, "b": 11.852, "c": 5.961, "beta": 134.11}, "sites": [["Zn", "2a", 0, 0, 0], ["In", "2a", 0, 0.4974, 0], ["In", "2b", 0, 0.235, 0.5], ["Te", "4c", 0.2069, 0.8595, 0.4769], ["Se", "4c", 0.2457, 0.623, 0.9719]], "relaxed_in": "r²SCAN+rVV10", "starting_structure": "a calculated one from the Open Quantum Materials Database"}, "ground_state": {"method": "r²SCAN+rVV10", "program": "dft", "energy_above_hull_meV_per_atom": 17, "magnetic_order": "none"}, "notes_on_the_results": {"notes": ["The Born charges, as means over directions and each element's atoms, are 2.10 for Zn, 2.78 for In, −1.69 for Te and −2.14 for Se. A line's dipole needn't follow from the mean Born charges, since their principal values run from −2.18 to −0.81 for Te and from −2.65 to −1.30 for Se."]}, "run_times": {"this_property": ["r²SCAN+rVV10 finite-difference Γ-point phonons with their ground state (7 atoms, 128 k-points): 63 s on 16 vCPUs (AMD EPYC).", "r²SCAN DFPT permittivity and Born charges with their ground state (7 atoms, 128 k-points, further k-points of its own for the field's response): 60 s on 16 vCPUs (AMD EPYC).", "Together these used 33 vCPU-minutes."]}}